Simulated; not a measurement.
{"formula": "SrAl2S4", "space_group": "Fddd", "property": "point defect", "of": {"defect": "interstitial H"}, "method": {"name": "r²SCAN supercell at one k-point, searched from several starting structures in PBEsol, corrected for its size, and set against HSE06's band edges", "program": "VASP 6.6.1, with our DFT code for the band edges and the permittivity, and pydefect 0.10.1 for the correction", "known_error": "Hydrogen's levels were 0.07 eV from measured ones on average in eight semiconductors, though in wide gaps it came out deep where a shallow state is also seen; formation energies were 0.5 eV off for Schottky and Frenkel pairs, nearly all in halides, and a like calculation of neutral oxygen vacancies was 0.8 eV off."}, "notes": ["Charges from +1 to −1 were calculated, in a supercell of 56 atoms whose images lie 11.9 Å apart. There, at one mean-value k-point, away from Γ, VASP relaxed eleven defect structures with PBEsol, and then, with r²SCAN, the best at each charge that the defect held. A relaxation stops, often at its first step in the second functional, once it is predicted to gain under 4 meV more in the first or 8 meV in the second, and that gain is counted. One that runs out of steps may have up to 50 meV left. The size correction (after Kumagai and Oba) uses a static permittivity of 7.4 to 8.2 by axis.", "Only its likeliest places were calculated, so a lower one may have been missed. Only the nearest neighbours are listed, so longer bonds may be left out. HSE06 often makes so wide a gap too narrow, by a few tenths of an eV or, in the widest, by over 2 eV, so levels may lie further from one edge or both than is given, and one just inside the true gap may be missed. The edges' error also passes into the formation energies of charged states, and of those with a shallow or localised carrier.", "The remaining notes are on the crystal's structure and ground state.", "The gap in r²SCAN is typically 20 to 30% too narrow, by our tests."], "values": {"host_band_gap_eV": 4.81, "stable_charges": [1, -1], "transition_levels": [{"charges": "+1/-1", "above_valence_band_eV": 2.41, "below_conduction_band_eV": 2.4}], "formation_energy_with_fermi_level_at_valence_band_top_eV": {"+1": -0.29, "0": 2.85, "-1": 4.53}, "formation_energy_with_fermi_level_in_mid_gap_eV": 2.12, "growth_for_these_energies": {"favours_the_defect": "most", "chemical_potentials_from_elements_at_0_K_eV": {"H": -0.71}, "in_equilibrium_with": ["H₂ gas at 1000 K and 1 bar"]}}, "structure": {"origin_choice": 2, "cell": {"a": 12.174, "b": 20.55, "c": 21.04}, "sites": [["Sr", "8a", 0.125, 0.125, 0.125], ["Sr", "8b", 0.125, 0.125, 0.625], ["Sr", "16g", 0.125, 0.125, 0.3736], ["Al", "32h", 0.084, 0.303, 0.2499], ["Al", "32h", 0.1219, 0.2627, 0.7504], ["S", "32h", 0.0007, 0, 0.9189], ["S", "32h", 0.0009, 0.2503, 0.6693], ["S", "32h", 0.0097, 0.3459, 0.4992], ["S", "32h", 0.014, 0.0747, 0.7507]], "relaxed_in": "r²SCAN", "starting_structure": "a calculated one from the Materials Project"}, "ground_state": {"method": "r²SCAN", "program": "our DFT code", "energy_above_hull_meV_per_atom": 0, "magnetic_order": "none"}, "notes_on_the_results": {"notes": ["Aligned by the mean electrostatic potential, HSE06's valence-band top lies 0.44 eV below r²SCAN's, and its conduction-band bottom 0.21 eV above r²SCAN's, whose gap is 4.16 eV with the supercell's settings. Unless it is said below, a deep level stays put while those edges move, so its depth changes by that edge's shift.", "The level (+1/−1) takes more than one electron at once (negative U), and there the charge 0 lies 0.73 eV higher.", "At a charge of +1, it has 1 S at 1.36 Å. At a charge of −1, it has 1 Al at 1.75 Å.", "H₂ is taken as no richer than at 1000 K and 1 bar, and all else is at 0 K. Steam and hydrogen's other gaseous compounds are counted only as solids at 0 K, so in a crystal that hydrogen reduces easily the true formation energy is higher. With the Fermi level less than 0.29 eV above the valence-band top, or less than 0.29 eV below the conduction-band bottom, its energy is below zero, so it would form until it had pushed the Fermi level back."]}, "run_times": {"this_property": ["Our DFT code, r²SCAN single point (56 atoms, 2×2×2 k-mesh): 31 s on 4 vCPUs (AMD EPYC).", "Our DFT code, HSE06 single point with band energies (56 atoms, 4 k-points, bands at 1 k-point): 3.6 min on 32 vCPUs (AMD EPYC).", "Our DFT code, r²SCAN single point with band energies (56 atoms, 3×3×3 k-mesh, bands at 4 k-points): 23 s on 16 vCPUs (AMD EPYC).", "Our DFT code, r²SCAN DFPT Γ-point phonons, permittivity and Born charges with their ground state (56 atoms, 2×2×2 k-mesh, further k-points of its own for the field's response): 3.5 min on 16 vCPUs (AMD EPYC).", "pydefect, finite-size charge corrections, 11 runs: 2 s each on 4 vCPUs (Intel Xeon), summing to 22 s.", "Its runs, timed or not, include those on the perfect crystal, and any on an element, but not those behind its hull of competing phases."]}}